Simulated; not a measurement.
{"formula": "C18H8B2N4S4", "space_group": "P-1", "property": "band gap under pressure", "method": {"name": "r²SCAN+rVV10, from cells of slightly less and more volume with the shape and atoms relaxed, at 0 K", "program": "dft", "known_error": "In our tests of r²SCAN on nine mostly stiff crystals without moments, the gap's dE/d ln V was on average 1.0 eV from the measured one and its dE/dP 7 meV per GPa, though a soft crystal's error per GPa can be many times that."}, "notes": ["Its molecules, chains or layers are only weakly bound to one another, so the modulus, and any slope per GPa, is rough."], "caution": "Some of these results are doubtful; see the notes after them.", "values": {"gap_slope_with_pressure_meV_per_GPa": 33.4, "gap_slope_with_log_volume_eV": -0.38, "least_direct_gap_slope_with_log_volume_eV": -0.8, "hydrostatic_bulk_modulus_GPa": 11.4}, "structure": {"cell": {"a": 6.769, "b": 7.12, "c": 10.568, "alpha": 80.98, "beta": 79.33, "gamma": 63.98}, "sites": [["C", "2i", 0.0079, 0.2767, 0.2275], ["C", "2i", 0.0536, 0.9397, 0.337], ["C", "2i", 0.113, 0.9552, 0.002], ["C", "2i", 0.145, 0.079, 0.2782], ["C", "2i", 0.1744, 0.0023, 0.6591], ["C", "2i", 0.2185, 0.665, 0.7672], ["C", "2i", 0.2201, 0.7486, 0.0592], ["C", "2i", 0.2394, 0.07, 0.9486], ["C", "2i", 0.31, 0.8044, 0.7121], ["H", "2i", 0.0788, 0.3851, 0.183], ["H", "2i", 0.3217, 0.0311, 0.2732], ["H", "2i", 0.3244, 0.5108, 0.8069], ["H", "2i", 0.4862, 0.7578, 0.7092], ["B", "2i", 0.0134, 0.3861, 0.5408], ["N", "2i", 0.3, 0.5794, 0.1072], ["N", "2i", 0.3379, 0.1677, 0.9043], ["S", "2i", 0.2097, 0.6917, 0.408], ["S", "2i", 0.2718, 0.1886, 0.5865]], "relaxed_in": "r²SCAN+rVV10", "starting_structure": "a measured one from the Crystallography Open Database"}, "ground_state": {"method": "r²SCAN+rVV10", "program": "dft", "energy_above_hull_meV_per_atom": 424, "band_gap_eV": 1.07, "magnetic_order": "none"}, "notes_on_the_results": {"notes": ["With 2% less and more volume (steps of 0.02 in ln V), and the shape and atoms relaxed, the pressure changes by +0.25 and −0.21 GPa, which is a bulk modulus of 11.4 GPa. Each 1% of volume changes a by 0.45%, b by 0.31% and c by 0.36%, and the angles too.", "The r²SCAN+rVV10 gap changes by +7 meV when squeezed and by −8 meV when stretched, so dE/d ln V is −0.38 eV and dE/dP is 33.4 meV per GPa.", "The least direct gap changes by +16 meV when squeezed and by −16 meV when stretched, so its dE/d ln V is −0.80 eV and its dE/dP is 70.2 meV per GPa.", "A slope of under 1 eV in the volume is within the method's error, so even its sign is unsure.", "The remaining notes are on the crystal's structure and ground state.", "In our tests on crystals of molecules, so narrow a gap in r²SCAN+rVV10 was typically 25 to 40% narrower than HSE06's, which may itself be too narrow."]}, "run_times": {"this_property": ["r²SCAN+rVV10 relaxation in a fixed cell, 11 runs (36 atoms, 100 k-points): from 22 s (4 steps) to 82 s (7 steps) on 16 vCPUs, summing to 8.0 min.", "r²SCAN+rVV10 single point with band energies, 3 runs (36 atoms, 24 k-points, bands at 47 k-points): 8 to 23 s each on 16 vCPUs, summing to 54 s.", "Together these used 2.4 vCPU-hours."]}}